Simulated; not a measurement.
{"formula": "LiTaO3", "space_group": "R3m", "property": "Bader charges", "method": {"name": "r²SCAN, with Bader's analysis of the density", "program": "our DFT code", "known_error": "In our tests on over 100 crystals, our DFT code's and VASP's mean charges of an element differed by 0.01 e in the median, and by about 0.3 e at most, in perchlorates, where our DFT code's match a calculation with all the electrons."}, "notes": ["A Bader charge is not an oxidation state: in a salt it's usually smaller, and in an alloy it also counts how the atoms share the space.", "Our own script averages the atoms' charges, and gives any maximum of the density on a bond between two like atoms of a non-metal or metalloid to those atoms.", "The values leave out spin–orbit coupling.", "The remaining notes are on the crystal's structure and ground state.", "In a wide-gap oxide of Ti, V, Nb, Ta, Mo or W, the gap in r²SCAN is typically 0 to 15% below the measured edge of absorption, by our tests.", "With spin–orbit coupling a gap in r²SCAN is usually too narrow, so it needn't be nearer the real one than the gap without."], "structure": {"cell": {"a": 5.509, "c": 7.002}, "sites": [["Li", "3a", 0, 0, 0], ["Ta", "3a", 0, 0, 0.3948], ["O", "9b", 0.1602, 0.8398, 0.1917]], "relaxed_in": "r²SCAN", "starting_structure": "a calculated one from the Alexandria database"}, "values": {"mean_charges_e": {"Li": 0.92, "Ta": 3.04, "O": -1.32}, "mean_basin_volumes_Å3": {"Li": 4.0, "Ta": 9.2, "O": 16.0}}, "ground_state": {"method": "r²SCAN", "program": "our DFT code", "energy_above_hull_meV_per_atom": 105, "magnetic_order": "none"}, "notes_on_the_results": {"notes": ["The remaining notes are on the crystal's structure and ground state.", "The crystal lies 105 meV per atom above another structure of this formula, a measured one (COD 2101846) in space group R3c."]}, "run_times": {"this_property": ["Our DFT code, r²SCAN single point with Bader charges (5 atoms, 686 k-points): 10 s on 4 vCPUs (Intel Xeon)."]}}